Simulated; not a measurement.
{"formula": "Ra5SiI5", "space_group": "C2/m", "property": "relaxed structure and formation energy", "method": {"name": "r²SCAN+rVV10", "program": "our DFT code", "known_error": "On compounds with a large volume per atom in our tests, it missed measured formation enthalpies by 0.06 eV per atom and volumes by 1.7% on average."}, "notes": ["A learned potential took the relaxation's first steps, and DFT finished it. No distortion of lower symmetry was looked for, except any that an order of spins or orbitals brings, so the crystal may be unstable against one.", "The values with spin–orbit coupling rest on a further run, with no atom moved. All the others leave it out. In our tests on six compounds, our DFT code and VASP differed by 0.01 eV per atom on average in the coupling's effect on the formation energy.", "The hull is built from a list of measured and predicted phases of these elements, in the same method. Most of those were relaxed by a learned potential and then loosely by DFT, which in a few left the potential's cell as it was.", "The states at the Fermi level are averaged over about 0.1 eV.", "A label such as Ra1 counts that element's sites, in the structure's order.", "The formation energy is relative to bcc Ra, diamond Si and solid I₂.", "Our list of phases has no other structure of this formula, so none was compared.", "Nearly all the compounds of Ra from which the hull is built are copies of like elements' compounds, so a missing competing phase is likelier than usual.", "Radium has no stable isotope, so this crystal is radioactive."], "values": {"formation_energy_eV_per_atom": -1.465, "energy_above_hull_meV_per_atom": 47, "cohesive_energy_eV_per_atom": 3.32, "band_gap_eV": 0.0, "states_at_fermi_level_per_eV_per_atom": 0.38, "unenhanced_sommerfeld_coefficient_mJ_per_K2_per_mol_of_atoms": 0.89, "density_g_per_cm3": 5.43, "volume_Å3_per_atom": 49.81, "magnetic_order": "none", "formation_energy_with_spin_orbit_eV_per_atom": -1.453, "band_gap_with_spin_orbit_eV": 0.0, "states_at_fermi_level_with_spin_orbit_per_eV_per_atom": 0.38, "dimensions_of_bonding": 3, "is_polar": false, "nearest_neighbours_Å": {"Ra–Si": 3.29, "Ra–I": 3.57}, "neighbours": {"Ra1": "2 Si at 3.56 Å and 4 I (2 at 3.66 and 2 at 3.68 Å)", "Ra2 and Ra3": "1 Si at 3.29 to 3.30 Å and 5 I at 3.57 to 3.80 Å", "Si": "6 Ra (2 at 3.29, 2 at 3.30 and 2 at 3.56 Å) [octahedron]", "I1": "4 Ra (2 at 3.57 and 2 at 3.59 Å)", "I2": "5 Ra at 3.58 to 3.69 Å", "I3": "5 Ra at 3.58 to 3.80 Å"}, "lowest_mixture_of_other_formulas": [{"formula": "Ra3SiI2", "space_group": "Fddd", "share_of_atoms": 0.545, "formation_energy_eV_per_atom": -1.224, "structure_is_by_analogy": true}, {"formula": "RaI2", "space_group": "Pnma", "share_of_atoms": 0.409, "formation_energy_eV_per_atom": -2.064, "structure_is_by_analogy": true}, {"formula": "Ra", "share_of_atoms": 0.045}], "energy_above_that_mixture_meV_per_atom": 47}, "structure": {"cell": {"a": 16.034, "b": 7.118, "c": 10.158, "beta": 109.07}, "sites": [["Ra", "2a", 0, 0, 0], ["Ra", "4i", 0.3462, 0, 0.1513], ["Ra", "4i", 0.3484, 0, 0.6903], ["Si", "2b", 0, 0.5, 0], ["I", "2d", 0, 0.5, 0.5], ["I", "4i", 0.1624, 0, 0.8178], ["I", "4i", 0.177, 0, 0.3398]], "relaxed_in": "r²SCAN+rVV10", "before_relaxation": {"source": "a guess, made by putting other elements into another crystal's structure, with its cell estimated from like compounds, by learned potentials and a fit to DFT's volumes", "space_group": "C2/m", "cell": {"a": 16.328, "b": 7.212, "c": 10.182, "beta": 108.95}, "sites": [["Ra", "2a", 0, 0, 0], ["Ra", "4i", 0.3493, 0, 0.1462], ["Ra", "4i", 0.3532, 0, 0.6966], ["Si", "2b", 0, 0.5, 0], ["I", "2d", 0, 0.5, 0.5], ["I", "4i", 0.1607, 0, 0.8068], ["I", "4i", 0.1801, 0, 0.3384]]}}, "notes_on_the_results": {"notes": ["Through its 4 I, Ra1 shares edges with 2 Ra, and corners with 12 Ra (Ra–I–Ra 84 to 178°). Through its 5 I, Ra2 shares edges with 6 Ra, and corners with 7 Ra (Ra–I–Ra 80 to 180°). Through its 5 I, Ra3 shares edges with 5 Ra, and corners with 9 Ra (Ra–I–Ra 80 to 180°). That count leaves out Si.", "The relaxed crystal is itself among the listed phases, one built by analogy with a form of Ba₅SiI₅.", "No moments survive from a start with parallel spins.", "Its Fermi level lies about 0.4 eV above a gap of about 0.3 eV, with 1 electron between them for every 11 atoms."]}, "run_times": {"relaxation_and_ground_state": ["The learned potential PET-MAD, first guess at the structure, which DFT may not use (11 atoms): 11 s on 4 vCPUs (AMD EPYC).", "Our DFT code, r²SCAN+rVV10 single point, 2 runs (11 atoms, spin-polarised): 52 s (36 k-points, light settings) and 61 s (30 k-points) on 16 vCPUs (Intel Xeon).", "Our DFT code, r²SCAN+rVV10 single point (11 atoms, 36 k-points, light settings): 55 s on 4 vCPUs (Intel Xeon).", "Our DFT code, r²SCAN+rVV10 relaxation, 2 runs (11 atoms): 2.1 min (200 k-points, 3 steps) and 5.0 min (72 k-points, 10 steps) on 16 vCPUs (Intel Xeon).", "Our DFT code, r²SCAN+rVV10 single point with band energies (11 atoms, 100 k-points, bands at 144 k-points): 1.7 min on 16 vCPUs (Intel Xeon).", "Our DFT code, r²SCAN+rVV10 single point with density of states (11 atoms, 36 k-points, 288-point k-mesh for the density of states): 53 s on 16 vCPUs (Intel Xeon).", "Our DFT code, r²SCAN+rVV10+SOC single point with density of states (11 atoms, 36 k-points, 288-point k-mesh for the density of states): 11 min on 16 vCPUs (Intel Xeon).", "Together these used 6.1 vCPU-hours."]}}